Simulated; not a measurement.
{"formula": "AgScTe2", "space_group": "R3m", "property": "infrared spectrum", "method": {"name": "r²SCAN+rVV10, from the harmonic vibrations at Γ and the Born charges, with the response to a field in r²SCAN", "program": "dft", "known_error": "In our tests of r²SCAN on 200 measured infrared and Raman lines of 41 crystals, half of the frequencies were within 1.6% and nine in ten within 7%, soft ones worst, but no intensity was compared with a measurement."}, "notes": ["By symmetry, the optical modes are 3A1 + 3E, seen in both Raman and infrared spectra.", "Only a few kinds of bond are examined in naming a mode's motion, so it may also stretch others.", "The lines are at their harmonic, transverse frequencies. Stability away from Γ wasn't calculated. Intensities are areas, averaged over directions and for a mole of the formula as it's written. A relative one has the largest as 100. Brackets give the direction of the field that is absorbed. Only the main shares of the kinetic energy are given.", "The remaining notes are on the crystal's structure and ground state.", "r²SCAN+rVV10 puts Cu's and Ag's filled d levels too high, so such a compound's gap is typically 0.6 to 1.1 eV too narrow, and can close.", "With spin–orbit coupling a gap in r²SCAN+rVV10 is usually too narrow, so it needn't be nearer the real one than the gap without."], "caution": "Some of these results are doubtful; see the notes after them.", "values": {"infrared_active_lines": 6, "strongest_line_cm-1": 168, "its_intensity_km_per_mol": 1130, "total_intensity_km_per_mol": 1353, "highest_polar_longitudinal_frequency_cm-1": 259, "lines": [{"frequency_cm-1": 56, "symmetry": "E (⊥ c)", "relative_intensity": 0, "raman_active": true, "kinetic_energy": "Ag 53%, Te 40%"}, {"frequency_cm-1": 110, "symmetry": "E (⊥ c)", "relative_intensity": 4, "raman_active": true, "kinetic_energy": "Te 79%, Ag 21%", "motion": "stretches Ag–Te"}, {"frequency_cm-1": 119, "symmetry": "A1 (∥ c)", "relative_intensity": 2, "raman_active": true, "kinetic_energy": "Te 65%, Ag 35%", "motion": "stretches Ag–Te"}, {"frequency_cm-1": 159, "symmetry": "A1 (∥ c)", "relative_intensity": 0, "raman_active": true, "kinetic_energy": "Te 58%, Ag 39%", "motion": "stretches Ag–Te"}, {"frequency_cm-1": 168, "symmetry": "E (⊥ c)", "relative_intensity": 100, "raman_active": true, "kinetic_energy": "Sc 82%, Te 18%"}, {"frequency_cm-1": 246, "symmetry": "A1 (∥ c)", "relative_intensity": 14, "raman_active": true, "kinetic_energy": "Sc 85%"}]}, "structure": {"cell": {"a": 4.229, "c": 22.278}, "sites": [["Ag", "3a", 0, 0, 0], ["Sc", "3a", 0, 0, 0.1425], ["Te", "3a", 0, 0, 0.3983], ["Te", "3a", 0, 0, 0.879]], "relaxed_in": "r²SCAN+rVV10", "starting_structure": "a calculated one from the Open Quantum Materials Database"}, "ground_state": {"method": "r²SCAN+rVV10", "program": "dft", "energy_above_hull_meV_per_atom": 21, "magnetic_order": "none"}, "notes_on_the_results": {"notes": ["The Born charges, as means over directions and each element's atoms, are 1.16 for Ag, 3.82 for Sc and −2.49 for Te. A line's dipole needn't follow from the mean Born charges, since their principal values run from 2.32 to 4.57 for Sc and from −3.04 to −1.81 for Te.", "Spin–orbit coupling more than halves the gap in r²SCAN+rVV10, so these values, which leave it out, may be far off.", "The remaining notes are on the crystal's structure and ground state.", "Another structure of this formula, one built by analogy with a form of AgScSe₂, in space group P-3m1, lies 17 meV per atom below the crystal."]}, "run_times": {"this_property": ["r²SCAN+rVV10 finite-difference Γ-point phonons with their ground state (4 atoms, 242 k-points): 17 s on 16 vCPUs (AMD EPYC).", "r²SCAN DFPT permittivity and Born charges with their ground state (4 atoms, 242 k-points, 512-point k-mesh for the density and further k-points of its own for the field's response): 3.1 min on 4 vCPUs (Intel Xeon).", "Together these used 17 vCPU-minutes."]}}